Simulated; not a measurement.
{"formula": "CrNi2Rh", "space_group": "Pmm2", "property": "magnetic ground state among collinear orders", "method": {"name": "r²SCAN", "program": "dft", "known_error": "On metals of V to Ni other than oxides and halides in our tests, it told rightly whether a magnet has a net moment or is an antiferromagnet in 82 of 96, made strong magnets' net moments 14% too large on average, and gave moments to 13 of 22 that have no magnetic order. Its competing phases and elements may have used any of our builds. Put on one zero, their energies agreed within 0.13 meV per atom in nine of ten, but about one magnetic run in fifty ended in another state."}, "notes": ["The moments are spins alone, and a site's is that within a sphere whose radius is about 0.4 of its atom's shortest bond.", "A label such as Ni1 counts that element's sites, in the structure's order.", "r²SCAN puts the magnetic metals Cr, Fe and Co too low in energy beside many of their compounds, so one that has been made can seem unstable, most of all where that element is among its competing phases.", "Plain r²SCAN's moments in the antiferromagnetic metals that we tested were about right where the measured ones are large, but 1 to 2 μB too high where those are about 2 μB or less. Plain r²SCAN also gives moments, small or large, to many metals that have no magnetic order."], "caution": "Some of these results are doubtful; see the notes after them.", "values": {"magnetic_order": "antiferromagnetic", "kind_of_order_is_decided_in_this_method": true, "net_moment_μB_per_formula_unit": 0.0, "site_moments_μB": {"Cr": [2.35, -2.35], "Ni1": [0.52, -0.52]}, "list_of_orders": [{"order": "the ground state's order (spins opposed in all of the Cr–Cr pairs at 2.67 Å, all at 3.49 Å and none at 5.15 Å)", "energy_meV_per_magnetic_atom": -48}, {"order": "spins opposed in all of the Cr–Cr pairs at 2.67 Å, all at 3.49 Å and all at 5.15 Å", "energy_meV_per_magnetic_atom": -23}, {"order": "spins opposed in all of the Cr–Cr pairs at 2.67 Å, none at 3.49 Å and all at 5.15 Å", "energy_meV_per_magnetic_atom": -22}, {"order": "spins opposed in all of the Cr–Cr pairs at 2.67 Å, none at 3.49 Å and none at 5.15 Å", "energy_meV_per_magnetic_atom": -15.5}, {"order": "parallel spins on Cr with Ni1 and Ni2 opposed", "energy_meV_per_magnetic_atom": 0}]}, "structure": {"cell": {"a": 2.606, "b": 3.572, "c": 5.113}, "sites": [["Cr", "1a", 0, 0, 0], ["Ni", "1a", 0, 0, 0.4792], ["Ni", "1d", 0.5, 0.5, 0.2499], ["Rh", "1d", 0.5, 0.5, 0.7435]], "relaxed_in": "r²SCAN", "starting_structure": "a calculated one from the Alexandria database"}, "ground_state": {"method": "r²SCAN", "program": "dft", "energy_above_hull_meV_per_atom": 71}, "notes_on_the_results": {"notes": ["By their coarse meshes of k-points, the list's energies can be several meV off.", "Spins are opposed in all of the Cr–Ni1 pairs at 2.45 Å and in all of the Cr–Cr pairs at 2.61 Å. The spins form alternating (112) layers, 1.6 Å apart.", "This is the lowest state found from 11 collinear starts. The list's distances and energies, per magnetic atom, are from rougher runs with fewer k-points, on the structure relaxed from parallel spins. With the two compared states relaxed and with the full k-points, this state lies 60 meV per magnetic atom below the state whose large Cr spins are parallel. The list leaves out further states, from −13.6 up. The atoms that count as magnetic here are all of the Cr and half of the Ni."]}}